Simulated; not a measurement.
{"material": "amorphous Si₅₁B₂₅Zr₂₄ oxynitride with 24% N", "nominal_atomic_percent": {"B": 9.35, "N": 15.03, "O": 47.58, "Si": 19.07, "Zr": 8.97}, "how_its_cells_were_made": "The learned potential PET-MAD-S 1.6 cooled 6 melts of about 98 atoms (starting temperature 4100 to 4400 K) at 110 to 120 K/ps, with its pressure corrected to DFT's, to 45% of their starting temperature, and then to 300 K in a few ps. VASP, in r²SCAN+rVV10 without spin, then relaxed each glass's atoms and volume at 0 K. Springs kept the hot anions from pairing. So fast a quench leaves more disorder than a real glass has, and the composition may really crystallise or unmix.", "caution": "Some of these results are doubtful; see the notes after them.", "cell": "Number 1 of 6. One cell's values scatter about the glass's.", "atoms_in_the_cell": {"B": 9, "N": 15, "O": 47, "Si": 19, "Zr": 9}, "structure": {"method": "A learned potential's quench, last relaxed in r²SCAN+rVV10 by our DFT code.", "cubic_cell_side_angstrom": 10.95, "positions_angstrom": {"B": [[8.94, 10.33, 2.99], [6.44, 3.71, 9.6], [5.53, 5.31, 0.05], [9.43, 9.17, 0.73], [5.26, 9.08, 5.81], [9.75, 4.96, 10.4], [4.11, 2.48, 3.98], [5.4, 3.18, 1.8], [5.72, 6.01, 8.6]], "N": [[6.6, 2.37, 9.6], [6.08, 5.83, 7.19], [10.34, 7.34, 5.09], [9.92, 10.12, 1.85], [2.55, 7.97, 5.77], [4.9, 6.54, 0.28], [2.66, 2.65, 4.21], [6.14, 5.07, 9.64], [4.51, 3.55, 6.62], [3.12, 5.7, 6.99], [6.3, 10.59, 10.8], [9.21, 9.71, 10.38], [7.97, 0.08, 8.53], [1.93, 2.09, 9.44], [4.67, 3.34, 2.99]], "O": [[0.14, 1.19, 3.11], [5.67, 4.23, 0.89], [4.21, 1.28, 10.27], [0.05, 1.45, 0.55], [1.96, 9.56, 7.75], [4.21, 9.91, 6.14], [10.3, 1.64, 8.84], [9.2, 7.91, 1.18], [10.08, 5.65, 3.24], [3.5, 8.43, 1.42], [8.23, 2.61, 7.37], [10.08, 1.99, 5.2], [10.01, 9.37, 6.95], [9.19, 3.17, 2.92], [1.07, 8.23, 2.64], [9.36, 4.62, 0.75], [5.23, 8.58, 4.54], [9.34, 4.3, 9.3], [0.98, 2.64, 6.85], [0.86, 4.67, 8.36], [1.46, 5.53, 4.69], [0.64, 3.93, 2.14], [4.9, 7.09, 8.8], [1.66, 10.7, 5.47], [8.55, 0.64, 3.36], [0.87, 10.76, 9.65], [4.81, 1.6, 4.81], [1.95, 6.96, 9.36], [2.91, 3.0, 0.92], [6.16, 8.56, 6.7], [5.81, 1.94, 1.31], [1.7, 10.53, 1.56], [8.61, 9.22, 3.67], [4.41, 5.99, 4.91], [3.36, 1.41, 7.2], [5.46, 6.93, 2.65], [6.97, 6.7, 4.91], [7.0, 8.49, 9.54], [10.91, 7.05, 7.76], [10.64, 6.02, 10.29], [3.74, 3.83, 9.43], [5.98, 1.22, 7.18], [10.14, 4.69, 5.89], [8.45, 7.25, 7.09], [3.06, 9.67, 3.65], [3.02, 5.97, 2.37], [3.89, 9.4, 9.31]], "Si": [[2.79, 9.56, 5.26], [5.57, 7.05, 4.21], [6.98, 7.12, 6.51], [2.31, 9.2, 2.31], [4.69, 5.15, 6.45], [0.25, 0.32, 1.7], [7.27, 1.55, 8.1], [0.52, 1.41, 9.95], [5.8, 1.23, 10.81], [0.6, 6.17, 8.96], [4.75, 1.9, 6.4], [3.22, 2.64, 10.37], [9.95, 7.78, 6.67], [9.6, 1.82, 3.69], [2.63, 6.36, 5.49], [7.58, 10.0, 9.85], [10.72, 5.73, 4.84], [4.12, 6.88, 1.71], [10.06, 4.34, 2.18]], "Zr": [[3.01, 7.86, 7.99], [1.21, 1.61, 5.13], [10.08, 7.97, 3.03], [5.27, 8.5, 10.41], [10.04, 3.45, 7.53], [2.79, 0.06, 8.69], [2.59, 3.58, 7.76], [9.97, 10.45, 8.59], [2.59, 4.0, 2.59]]}}, "density": {"method": "The volume that VASP's r²SCAN+rVV10 gave after the learned potential's quench.", "known_error": "It was 4% from the measured density (root mean square) in 45 oxide glasses and dense films.", "g_per_cm3": 3.05}, "thermal_conductivity": {"method": "Calculated by the harmonic theory of Allen and Feldman, in r²SCAN+rVV10 without spin, by our plane-wave PAW DFT code. That relaxed the cell's atoms again at its volume, to 0.003 eV/Å, and found its force constants by perturbation theory, at 500 eV and Γ. They were interpolated to 4×4×4 wavevectors, with the long-ranged forces of the Born charges. A mode's diffusivity sums its couplings to the others by the heat flux, and we gave that sum's delta function a Gaussian's standard deviation of 1.6 meV, which is four spacings of the lower half of the modes. The modes have Bose–Einstein statistics, and the structure is frozen at every temperature. Anharmonicity, the long free paths of sound waves, any electrons' heat and a film's interfaces are left out.", "known_error": "It usually reads low, and it failed its check on films. For about 55 bulk oxide glasses at room temperature, it gave a median 0.8 of the measured value, and 0.65 to 1.1 for eight in ten. About a quarter of those were measured as diffusivities, which we multiplied by our own heat capacities. For 19 oxide and nitride films the median was 0.8 too, but that range was 0.5 to 1.6, and it predicted the changes between one laboratory's films no better than assuming none. In–Zn and In–Ga–Zn oxides read 0.45 to 0.75, and no oxide of Hf or Zr could be checked. Other temperatures are nearly unchecked, and the cold values can be much lower still, as Si₃N₄'s was at 100 K.", "at_300_k_w_per_m_k": 0.69, "along_x_y_and_z_at_300_k_w_per_m_k": [0.568, 0.703, 0.798], "by_temperature_w_per_m_k": {"100 K": 0.338, "150 K": 0.47, "200 K": 0.565, "250 K": 0.636, "300 K": 0.69, "400 K": 0.765, "500 K": 0.814, "600 K": 0.846}}, "dielectric_response": {"method": "Perturbation theory in r²SCAN+rVV10 by our DFT code, on a shifted 2×2×2 mesh, with the ions' part from the harmonic modes at Γ. One soft mode can dominate that part in a cell.", "known_error": "These weren't themselves checked against measurements. In 356 oxide cells both constants were a median 2% above those of a method in VASP, whose static constant erred by about 25% against measured oxides. That one was 1.6 to 1.8 times too high for five of nine films with much La or Zr, and only 0.4 to 0.6 of the four highest measured constants, those of Nb₂O₅, SrTa₂O₆, LaLuO₃ and a bismuth borate.", "electronic_dielectric_constant": 3.08, "static_dielectric_constant": 6.94, "mean_born_charges_e": {"B": 2.21, "N": -2.24, "O": -1.87, "Si": 3.26, "Zr": 4.42}}, "notes_on_the_results": {"caution": ["In this cell, as last relaxed in r²SCAN+rVV10 by our DFT code, boron has only two neighbours within 2 Å at 1 of 9 sites. The learned potential's fast quench often leaves such atoms, which a real glass needn't have. In r²SCAN+rVV10, cells with them typically have a harmonic mode at 1,800 to 2,100 cm⁻¹, which cells without them lack."]}, "run_times": ["r²SCAN+rVV10 relaxation, perturbation theory with a field and Allen–Feldman sums in our DFT code (99 atoms): 488 s on 16 vCPUs (AMD EPYC)."]}